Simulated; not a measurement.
{"material": "amorphous SiO₂/largely crystalline HfO₂ with an oxide layer of 75% P and 25% Pr", "family": "dipole layers between amorphous silica and largely crystalline hafnia", "design": {"dopant": "P", "codopant": "Pr", "share": 25}, "added_cations_1e14_per_cm2": {"P": 5.44, "Pr": 1.81}, "method": "Learned potentials made this structure. NEP89 quenched the two films, and PET-MAD relaxed them, and then, with every mass set to 25 u, melted the middle of the stack at 5000 K, held it at 3200 K for 4.5 ps, cooled it to 1400 K in 9 ps and then to 100 K, and relaxed it. r²SCAN in our DFT code at 500 eV (PAW, Γ point, dipole correction) then relaxed it for up to 12 steps, towards 0.12 eV/Å. Atoms tagged 0 stayed where the potentials put them, and those tagged 2 moved as one body. The undoped stacks' and crystalline oxides' values were calculated beforehand in our DFT code, with the same PAW files. A threshold shift is the vacuum step of a blank, which is the same stack with a layer of HfO₂, less this stack's. The learned potential is poor for open 4f shells, so it melted La in place of Pr, and only the DFT relaxation tells the two apart. There Pr is trivalent, with its 4f electrons held in the core, so their levels are left out of the gap. In trials with P alone, no chain of bonds joined the silica to the hafnia in 3 of 16 cells. The shift of such a cell is that of two separate faces with the oxide between them, and not of a bonded gate stack.", "check_against_measurements": "This method missed its check: for six elements, differences between mean shifts were 0.32 V off, where 0.25 was allowed and predicting no change gives 0.44. That supports a large change's direction, and not its size. The other quantities are unchecked. No measured shift was compared for P. No measured shift was compared for Pr.", "limits": "There is no silicon channel, gate metal or fixed charge, and the layer was put at the interface by hand. The potentials have no explicit long-range electrostatics. PET-MAD's energies favour large dipoles more than r²SCAN's do, so it probably exaggerates differences between layers. The slab's free faces can set its gap. The melt's height is fixed by an assumed volume for each oxide, which the added thickness mostly repeats.", "note": "This is one small glass. Its step scatters from glass to glass by 0.6 to 1.2 V, depending on the layer, so only the mean of many is a prediction. A state's shares are as our DFT code divides it among the atoms, and another division would give other shares.", "caution": "Some of these results are doubtful; see the notes after them.", "zero_of_the_shifts": "The blank only adds HfO₂ to HfO₂, which should shift nothing, yet its vacuum step lies 0.26 ± 0.05 V from that of the stack with no layer, for an unknown cause. So the zero of these shifts is unsure by about that much, and those from the blank were mostly more negative than the measured ones.", "threshold_shift_of_all_cells_V": {"mean": -0.481, "standard_error": 0.098, "cells": 127, "mean_from_the_stack_with_no_layer": -0.208}, "r2SCAN": {"vacuum_step_hafnia_less_silica_eV": -1.611, "slab_gap_eV": 3.532, "highest_filled_state_shares": {"Si": 0.0, "O": 0.95, "Hf": 0.01, "P": 0.04, "Pr": 0.01}, "lowest_empty_state_shares": {"Si": 0.0, "O": 0.4, "Hf": 0.6, "P": 0.0, "Pr": 0.0}, "threshold_shift_V": -0.005, "largest_force_left_eV_per_angstrom": 0.114, "dopants": {"P": {"effective_coordination_number": 3.85, "oxygen_bond_angstrom": 1.537, "share_of_its_oxygens_on_Si": 0.23, "share_of_its_oxygens_on_Hf": 0.41}, "Pr": {"effective_coordination_number": 4.2, "oxygen_bond_angstrom": 2.344, "share_of_its_oxygens_on_Si": 0.3, "share_of_its_oxygens_on_Hf": 0.2}}, "Si_O_Si_bridges": 45, "oxygens_on_one_Si": 7, "O_O_bonds": 0}, "structure_from_the_learned_potentials": {"cell_angstrom": [10.5, 10.5, 30.0], "elements": "Si O Si O O O O O O Si O O O O Si Si O Si O Si O O O O Si O Si Si O O Si O O Si Si Si O O O Si O Si O O O Si Si Si Si O O O O O O O O O O O Si Si O O Si O O Si O O O O Hf O O O O O O O O O O O Hf Hf Hf O Hf O O O O O Hf Hf O O Hf O Hf O O O Hf O O O O Hf Hf O O Hf O O O O Hf Hf O O Hf Hf O O Hf O O Hf O O O Hf Hf O O O Hf O Hf O Hf O O P Pr Pr O O O O O O O P P P O O O P O O P O O O O O", "tags": "11101010110010101110000110000110000010011010110111100110111000100001110011112122211211121222111221212222121122212221211121121112211112211221222211111111111111111111111111", "positions_angstrom": [[5.18, 9.545, 11.344], [10.224, 0.945, 10.113], [2.509, 8.847, 11.362], [9.895, 1.526, 6.09], [5.983, 2.72, 12.149], [2.95, 8.216, 5.368], [3.946, 8.823, 12.142], [3.954, 6.67, 8.793], [0.418, 1.605, 12.467], [8.736, 4.215, 14.526], [7.539, 0.433, 5.322], [5.524, 9.154, 5.293], [1.514, 7.588, 11.632], [8.316, 4.594, 7.734], [7.95, 9.363, 11.387], [4.426, 3.384, 8.616], [3.339, 1.995, 12.444], [7.225, 4.587, 8.938], [1.85, 2.199, 10.424], [0.412, 2.685, 6.633], [1.203, 8.597, 7.279], [1.874, 0.763, 8.258], [1.94, 2.366, 6.217], [7.487, 6.092, 9.569], [8.268, 6.243, 10.995], [10.326, 4.081, 6.068], [7.068, 9.426, 5.763], [8.041, 10.284, 8.363], [0.317, 2.795, 8.262], [5.38, 8.642, 9.992], [1.972, 1.403, 11.835], [9.375, 7.399, 7.314], [2.1, 6.208, 6.862], [9.219, 7.242, 5.696], [4.06, 9.236, 6.023], [2.875, 1.327, 7.068], [7.886, 3.377, 13.478], [3.12, 4.274, 8.288], [8.546, 5.795, 5.371], [7.433, 3.488, 11.871], [6.56, 9.569, 12.182], [1.636, 7.568, 6.09], [8.237, 7.799, 11.486], [5.764, 4.244, 8.263], [7.417, 3.543, 10.146], [4.687, 2.115, 11.46], [8.265, 1.59, 6.199], [4.149, 8.254, 9.013], [0.612, 6.867, 10.455], [4.395, 3.031, 10.176], [7.755, 10.012, 9.914], [0.289, 7.352, 5.163], [3.415, 0.221, 6.024], [9.889, 5.951, 10.963], [2.826, 8.833, 9.768], [9.588, 9.929, 8.027], [7.574, 5.182, 11.972], [4.838, 0.571, 10.944], [8.614, 2.148, 11.597], [7.849, 1.303, 7.777], [10.303, 8.498, 8.077], [2.657, 5.803, 8.337], [1.515, 5.977, 9.465], [7.112, 9.356, 7.395], [8.732, 4.411, 6.19], [4.313, 8.902, 7.574], [8.168, 8.371, 5.162], [0.933, 1.669, 9.219], [1.894, 10.291, 11.73], [10.472, 8.113, 9.625], [4.19, 2.051, 7.713], [7.878, 3.098, 5.697], [4.339, 9.852, 19.426], [8.207, 5.689, 17.498], [0.683, 5.962, 21.212], [9.468, 8.837, 19.239], [0.735, 4.233, 24.837], [4.405, 3.217, 20.51], [4.236, 4.234, 24.837], [0.736, 9.483, 24.838], [9.488, 1.824, 22.828], [4.175, 0.687, 21.15], [8.151, 3.5, 16.013], [7.736, 9.482, 24.837], [7.712, 9.93, 19.441], [3.999, 4.864, 19.301], [5.967, 7.269, 20.675], [4.238, 9.482, 24.837], [2.478, 7.461, 20.763], [5.987, 9.8, 23.018], [5.985, 1.826, 22.828], [9.488, 9.799, 23.017], [7.679, 8.464, 20.955], [5.987, 8.632, 19.096], [0.772, 4.737, 19.595], [2.486, 8.332, 24.408], [4.233, 7.042, 24.775], [2.394, 6.117, 19.249], [9.487, 3.082, 24.41], [2.338, 3.563, 19.144], [4.237, 5.667, 23.307], [7.739, 4.233, 24.838], [7.739, 7.041, 24.778], [4.238, 1.792, 24.784], [9.477, 7.468, 20.79], [2.486, 4.551, 23.019], [2.455, 8.95, 19.36], [4.204, 4.772, 17.343], [9.487, 4.546, 23.015], [5.987, 3.082, 24.411], [9.487, 8.331, 24.409], [7.75, 0.691, 21.176], [0.737, 7.04, 24.782], [4.238, 0.42, 23.312], [2.481, 7.078, 22.824], [4.18, 5.95, 21.149], [0.737, 1.792, 24.783], [2.711, 0.997, 19.024], [7.713, 4.71, 19.332], [0.622, 9.939, 19.467], [2.488, 1.83, 22.83], [7.755, 9.877, 17.368], [9.444, 2.154, 20.688], [2.487, 3.084, 24.412], [0.84, 0.73, 21.065], [0.693, 8.514, 21.048], [2.496, 2.163, 20.696], [5.988, 4.55, 23.02], [5.988, 7.075, 22.826], [5.954, 1.935, 20.762], [7.873, 5.913, 21.029], [9.797, 7.402, 16.705], [7.539, 3.194, 20.682], [7.738, 0.417, 23.31], [0.736, 5.669, 23.308], [9.457, 0.846, 19.216], [5.93, 5.719, 19.29], [7.737, 1.791, 24.78], [0.738, 0.419, 23.311], [7.579, 9.808, 14.948], [7.739, 5.666, 23.308], [9.49, 7.075, 22.826], [5.987, 8.332, 24.408], [2.488, 9.803, 23.02], [9.199, 10.256, 12.04], [6.82, 2.941, 16.541], [0.296, 2.664, 16.42], [7.5, 7.422, 15.67], [6.744, 3.256, 18.03], [9.245, 0.946, 15.997], [10.263, 3.728, 14.638], [0.736, 3.228, 21.027], [0.254, 5.049, 17.337], [3.567, 4.702, 14.89], [5.628, 3.499, 15.752], [4.643, 4.88, 15.861], [7.932, 0.219, 16.094], [9.7, 6.158, 17.509], [5.622, 6.046, 15.733], [9.53, 3.66, 19.211], [8.495, 5.787, 14.618], [2.581, 0.59, 17.454], [1.177, 10.434, 17.48], [4.305, 8.452, 20.96], [9.709, 1.156, 11.585], [2.531, 1.783, 16.541], [6.779, 1.402, 16.255], [5.983, 0.691, 19.234], [9.831, 6.313, 19.102], [3.794, 10.176, 17.36]]}, "structure_after_r2SCAN": {"cell_angstrom": [10.5, 10.5, 30.0], "elements": "Si O Si O O O O O O Si O O O O Si Si O Si O Si O O O O Si O Si Si O O Si O O Si Si Si O O O Si O Si O O O Si Si Si Si O O O O O O O O O O O Si Si O O Si O O Si O O O O Hf O O O O O O O O O O O Hf Hf Hf O Hf O O O O O Hf Hf O O Hf O Hf O O O Hf O O O O Hf Hf O O Hf O O O O Hf Hf O O Hf Hf O O Hf O O Hf O O O Hf Hf O O O Hf O Hf O Hf O O P Pr Pr O O O O O O O P P P O O O P O O P O O O O O", "tags": "11101010110010101110000110000110000010011010110111100110111000100001110011112122211211121222111221212222121122212221211121121112211112211221222211111111111111111111111111", "positions_angstrom": [[5.193, 9.557, 11.365], [10.217, 0.96, 10.108], [2.516, 8.859, 11.368], [9.895, 1.526, 6.09], [5.983, 2.789, 12.211], [2.95, 8.216, 5.368], [3.951, 8.839, 12.151], [3.954, 6.67, 8.793], [0.411, 1.617, 12.454], [8.855, 4.178, 14.62], [7.539, 0.433, 5.322], [5.524, 9.154, 5.293], [1.506, 7.612, 11.631], [8.316, 4.594, 7.734], [7.961, 9.358, 11.379], [4.426, 3.384, 8.616], [3.332, 2.033, 12.448], [7.23, 4.572, 8.952], [1.854, 2.211, 10.414], [0.412, 2.685, 6.633], [1.203, 8.597, 7.279], [1.874, 0.763, 8.258], [1.94, 2.366, 6.217], [7.479, 6.075, 9.588], [8.271, 6.231, 11.007], [10.326, 4.081, 6.068], [7.068, 9.426, 5.763], [8.041, 10.284, 8.363], [0.317, 2.795, 8.262], [5.379, 8.667, 9.999], [1.975, 1.423, 11.826], [9.375, 7.399, 7.314], [2.1, 6.208, 6.862], [9.219, 7.242, 5.696], [4.06, 9.236, 6.023], [2.875, 1.327, 7.068], [8.013, 3.382, 13.523], [3.12, 4.274, 8.288], [8.546, 5.795, 5.371], [7.464, 3.499, 11.925], [6.582, 9.566, 12.196], [1.636, 7.568, 6.09], [8.239, 7.796, 11.456], [5.764, 4.244, 8.263], [7.446, 3.548, 10.178], [4.709, 2.148, 11.493], [8.265, 1.59, 6.199], [4.154, 8.256, 9.018], [0.613, 6.873, 10.459], [4.422, 3.023, 10.177], [7.756, 10.027, 9.916], [0.289, 7.352, 5.163], [3.415, 0.221, 6.024], [9.895, 5.946, 10.966], [2.834, 8.839, 9.773], [9.588, 9.929, 8.027], [7.589, 5.188, 12.013], [4.88, 0.598, 11.001], [8.562, 2.079, 11.626], [7.849, 1.303, 7.777], [10.303, 8.498, 8.077], [2.657, 5.803, 8.337], [1.517, 5.984, 9.467], [7.112, 9.356, 7.395], [8.732, 4.411, 6.19], [4.313, 8.902, 7.574], [8.168, 8.371, 5.162], [0.934, 1.671, 9.218], [1.904, 10.313, 11.716], [10.467, 8.112, 9.622], [4.19, 2.051, 7.713], [7.878, 3.098, 5.697], [4.456, 9.793, 19.83], [8.417, 5.638, 17.926], [0.814, 5.895, 21.651], [9.568, 8.782, 19.663], [0.86, 4.174, 25.273], [4.537, 3.151, 20.945], [4.361, 4.175, 25.273], [0.861, 9.424, 25.273], [9.613, 1.765, 23.264], [4.289, 0.61, 21.585], [8.308, 3.472, 16.146], [7.861, 9.423, 25.272], [7.826, 9.883, 19.873], [4.128, 4.796, 19.739], [6.102, 7.214, 21.097], [4.362, 9.423, 25.273], [2.6, 7.4, 21.193], [6.112, 9.741, 23.453], [6.11, 1.768, 23.264], [9.612, 9.74, 23.452], [7.802, 8.404, 21.398], [6.122, 8.579, 19.521], [0.91, 4.668, 20.039], [2.611, 8.273, 24.844], [4.358, 6.983, 25.211], [2.544, 6.059, 19.679], [9.612, 3.024, 24.846], [2.472, 3.505, 19.6], [4.362, 5.608, 23.743], [7.864, 4.174, 25.274], [7.864, 6.982, 25.214], [4.363, 1.734, 25.22], [9.594, 7.391, 21.2], [2.611, 4.492, 23.455], [2.572, 8.902, 19.811], [4.406, 4.611, 17.789], [9.612, 4.488, 23.451], [6.112, 3.023, 24.847], [9.612, 8.272, 24.844], [7.859, 0.632, 21.618], [0.862, 6.982, 25.217], [4.363, 0.361, 23.748], [2.606, 7.019, 23.26], [4.309, 5.884, 21.591], [0.862, 1.733, 25.219], [2.878, 0.965, 19.44], [7.79, 4.61, 19.695], [0.727, 9.879, 19.913], [2.613, 1.771, 23.265], [7.9, 9.922, 17.8], [9.548, 2.122, 21.128], [2.612, 3.025, 24.848], [0.986, 0.664, 21.503], [0.802, 8.446, 21.478], [2.618, 2.097, 21.131], [6.113, 4.491, 23.455], [6.112, 7.016, 23.261], [6.052, 1.846, 21.208], [8.036, 5.844, 21.397], [10.011, 7.269, 17.015], [7.607, 3.117, 21.044], [7.863, 0.358, 23.746], [0.861, 5.61, 23.744], [9.58, 0.805, 19.688], [6.048, 5.662, 19.714], [7.862, 1.732, 25.215], [0.863, 0.36, 23.747], [7.812, 9.705, 15.376], [7.864, 5.607, 23.744], [9.615, 7.016, 23.262], [6.112, 8.273, 24.843], [2.613, 9.744, 23.456], [9.237, 10.222, 12.03], [7.023, 2.906, 16.777], [0.433, 2.699, 16.593], [7.744, 7.315, 16.028], [7.03, 3.202, 18.268], [9.427, 0.92, 16.404], [10.388, 3.706, 14.747], [0.86, 3.161, 21.469], [0.405, 4.91, 17.722], [3.773, 4.819, 15.336], [5.783, 3.467, 16.068], [4.848, 4.862, 16.321], [8.118, 0.176, 16.486], [9.917, 6.083, 17.907], [5.86, 6.006, 16.303], [9.641, 3.665, 19.704], [8.581, 5.744, 14.757], [2.68, 0.55, 17.883], [1.29, 10.383, 17.952], [4.436, 8.386, 21.37], [9.703, 1.142, 11.581], [2.598, 1.733, 16.959], [6.964, 1.364, 16.499], [6.092, 0.641, 19.656], [10.147, 6.341, 19.454], [3.891, 10.129, 17.764]]}, "notes_on_the_results": {"known_limit": "Where our DFT code holds a lanthanide's 4f shell in the core, it uses pslibrary's PAW files with an added f projector. That projector was set by agreement with VASP, so a repeat in VASP isn't wholly independent. "}, "run_times": ["melt and quench of 2 cells with the learned potential PET-MAD, 64 runs (170 atoms): 2,153 to 7,219 s each on 4 vCPUs (AMD EPYC, Intel Xeon).", "r²SCAN relaxation in our DFT code, 128 runs (170 atoms): 154 to 1,458 s each on 16 vCPUs (AMD EPYC, Intel Xeon).", "HSE06 single point in our DFT code, 4 runs (170 atoms): 589 to 889 s each on 16 vCPUs (AMD EPYC, Intel Xeon)."]}